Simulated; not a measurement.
{"formula": "ZrTa3", "space_group": "Cmmm", "property": "plasma frequency and Fermi velocity", "method": {"name": "r²SCAN", "program": "The DFT code and BoltzTraP2 26.3.1", "known_error": "In our tests on 28 metals, its plasma frequencies missed the measured ones by 13% in the median and were mostly too high, most of all in the magnets Fe and FeSn, at 1.7 and 2.6 times the measured."}, "notes": ["BoltzTraP2 interpolated the bands from 9251 irreducible k-points. The sums over the Fermi surface are at 300 K, without spin–orbit coupling. The plasma frequency is Drude's, unscreened. All electrons are taken to have one mean free path λ, which isn't calculated. Correlations that make electrons heavier are left out."], "structure": {"cell": {"a": 3.316, "b": 4.769, "c": 9.668}, "sites": [["Zr", "2a", 0, 0, 0], ["Ta", "2d", 0, 0, 0.5], ["Ta", "4l", 0, 0.5, 0.2649]], "relaxed_in": "r²SCAN", "starting_structure": "a calculated one from the Alexandria database"}, "values": {"plasma_frequency_eV": 6.39, "rms_fermi_velocity_1e5_m_per_s": 4.66, "resistivity_times_mean_free_path_1e-16_ohm_m2": 6.06, "lowest_plasma_frequency_eV": 5.28, "highest_plasma_frequency_eV": 7.65, "resistivity_times_mean_free_path_along_best_axis_1e-16_ohm_m2": 4.21, "resistivity_times_mean_free_path_along_worst_axis_1e-16_ohm_m2": 9.22}, "ground_state": {"method": "r²SCAN", "program": "dft", "energy_above_hull_meV_per_atom": 106, "magnetic_order": "none"}, "notes_on_the_results": {"notes": ["The plasma frequency is 7.65 eV along a, 6.02 along b and 5.28 along c, with a root mean square of 6.39. On their own k-mesh, these sums have 1.38 states per eV and atom at the Fermi level.", "The resistivity times λ is 4.21 × 10⁻¹⁶ Ω m² along a, 6.72 along b and 9.22 along c, with a harmonic mean of 6.06."]}, "run_times": {"this_property": ["r²SCAN single point with band energies, 6 runs (4 atoms, 576 k-points): from 12 s (bands at 187 k-points) to 19 s (bands at 320 k-points) on 4 vCPUs, summing to 89 s.", "r²SCAN single point with band energies, 7 runs (4 atoms, 576 k-points): from 7 s (bands at 1,682 k-points) to 14 s (bands at 2,313 k-points) on 16 vCPUs, summing to 78 s.", "BoltzTraP2, band interpolation and Boltzmann transport, 3 runs (4 atoms, 7 bands): from 16 s (187 irreducible k-points) to 22 s (1,237 irreducible k-points) on 4 vCPUs (AMD EPYC), summing to 54 s.", "BoltzTraP2, band interpolation and Boltzmann transport, 2 runs (4 atoms, 7 bands): 66 s (3,364 irreducible k-points) and 7.4 min (9,251 irreducible k-points) on 32 vCPUs (AMD EPYC).", "Together these used 5.0 vCPU-hours."]}}